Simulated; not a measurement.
{"formula": "HfTiPd4Zn2", "space_group": "P4/mmm", "property": "orbital make-up of the electronic states", "method": {"name": "r²SCAN, with Löwdin's projections of the states", "program": "our DFT code", "known_error": "In our tests on 61 crystals, our DFT code and VASP agreed within 0.05 eV on a centre and 1 point on a share nine times in ten, but another choice of orbitals often changes a share by 10 to 60% of itself, and typically moves a centre by 0.1 eV, or by 0.3 for an early metal's d and 0.7 for a metal's p."}, "notes": ["Our DFT code projects the states on free atoms' orbitals, made orthogonal by Löwdin's method, and our own script averages over energy, so counts and shares are approximate.", "A shell's centre is the mean energy of the middle 80% of its filled states, over all its element's atoms, and its marks are the means around their 10% and 90% points. Its count includes its share of the bonds, so a formally empty shell has one too.", "In our tests against measurement (in arXiv:1505.05245 and arXiv:2007.11150), r²SCAN put the d states of Zn and Cd 1.6 to 3.2 eV too high.", "Energies are from the Fermi level, and states are counted down to −12 eV, or −17 for Hf 5d, Ti 3d and Zn 3d. A shell may have gaps between its marks, so its centre is a mean and needn't be a level. Weight in a distant band can pull a mark far out, and the centre too.", "Densities of states are of both spins, and are converged to about 5%, except beside narrow peaks and in dips. Those at the Fermi level are averaged over about 0.1 eV, so beside a steep edge they take in its tail.", "The rest of the states lies in shells that aren't named, such as most elements' outer s, or in no orbital, as between the atoms. Most metals' empty p shells aren't projected on, so their neighbours' counts and shares take in part of that weight.", "These states are calculated without spin–orbit coupling, which would split Hf 5d."], "caution": "The crystal's structure or ground state is in some doubt; see the notes after the results.", "structure": {"cell": {"a": 4.405, "c": 6.333}, "sites": [["Hf", "1a", 0, 0, 0], ["Ti", "1d", 0.5, 0.5, 0.5], ["Pd", "4i", 0, 0.5, 0.2592], ["Zn", "1b", 0, 0, 0.5], ["Zn", "1c", 0.5, 0.5, 0]], "relaxed_in": "r²SCAN", "starting_structure": "a calculated one from the Open Quantum Materials Database"}, "values": {"filled_shells": {"Hf 5d": {"electrons_per_atom": 3.0, "centre_eV": -3.13, "lower_mark_eV": -6.0, "upper_mark_eV": -0.4}, "Ti 3d": {"electrons_per_atom": 2.8, "centre_eV": -2.24, "lower_mark_eV": -5.1, "upper_mark_eV": -0.2}, "Pd 4d": {"electrons_per_atom": 9.3, "centre_eV": -3.75, "lower_mark_eV": -5.2, "upper_mark_eV": -2.4}, "Zn 3d": {"electrons_per_atom": 10.0, "centre_eV": -7.35, "lower_mark_eV": -7.5, "upper_mark_eV": -6.7}}, "states_at_the_fermi_level_per_eV_per_atom": 0.59, "mean_states_per_eV_per_atom_in_ranges_from_the_fermi_level": {"−1.5 to 0 eV": 0.45, "−0.3 to 0 eV": 0.64, "0 to 0.3 eV": 0.59, "0 to 1.5 eV": 0.67}, "shares_at_the_fermi_level_percent": {"Ti 3d": 34, "Pd 4d": 22, "Hf 5d": 17, "the rest": 27}, "states_at_the_fermi_level_per_eV_per_atom_of_its_element": {"Hf 5d": 0.81, "Ti 3d": 1.59, "Pd 4d": 0.26, "Zn 3d": 0.007}}, "ground_state": {"method": "r²SCAN", "program": "our DFT code", "energy_above_hull_meV_per_atom": 29, "magnetic_order": "none"}, "notes_on_the_results": {"notes": ["Within 1.5 eV of the Fermi level the density of states, per eV and atom and averaged over about 0.1 eV, is highest (1.08) at +1.35 eV. Within 1.5 eV of the Fermi level it is lowest (0.19) at −1.10 eV.", "The remaining notes are on the crystal's structure and ground state.", "Started from a learned potential's guess instead, DFT relaxes the crystal into another form, with space group P4/mmm and 15.15 Å³ per atom, which is 25 meV per atom lower, and which the energy above the hull doesn't count."]}, "run_times": {"this_property": ["Our DFT code, r²SCAN single point with density of states (8 atoms, 384 k-points, 2,475-point k-mesh for the density of states): 19 s on 16 vCPUs (AMD EPYC)."]}}